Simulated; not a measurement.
{"formula": "Ba2Pd5As4", "space_group": "Fmmm", "property": "optical response and colour of a metal", "method": {"name": "r²SCAN", "program": "dft", "known_error": "In our tests on 21 metals, its reflectance near 633 nm missed the measured one by 4 percentage points in the median, but by 19 to 28 in copper, TiN and AuAl₂, and in an earlier test by 38 in VN."}, "notes": ["The spectrum is that of independent particles, without local fields or spin–orbit coupling. The free electrons' damping isn't calculated, but taken as 0.1 eV. The transitions between bands are smeared by 0.1 eV, and their lifetimes, which would smooth peaks and dips, are left out.", "A reflectance is a flat surface's at normal incidence, and the colour is that of its mirror reflection in daylight. They and ε are means over polarisations. The film is free-standing and has that mean ε, and the sunlight is AM1.5G. The sphere is far smaller than the wavelength, and a value for a range is a mean over photon energy.", "The lowest plasmon is taken as the first energy at which ε₁ rises through zero with an ε₂ under 2, or under 5 if that zero is sharp. The strongest peak of energy loss can lie far higher. Over 8 eV ε₁ often grazes zero, so the plasmon can be many eV wide, and another zero could have counted. Its energy hasn't been tested against measurement."], "values": {"unscreened_plasma_energy_of_free_electrons_eV": 3.2, "least_unscreened_plasma_energy_over_polarisations_eV": 3.1, "polarisation_of_plasmon_and_onset": "none, as they are those of the mean ε", "lowest_plasmon_eV": 11.23, "interband_onset_eV": null, "reflectance_percent": {"450 nm": 39, "550 nm": 40, "633 nm": 45, "650 nm": 45}, "permittivity_at_633_nm": {"ε1": -0.09, "ε2": 13}, "interband_ε2": {"0.5 eV": 34, "0.75 eV": 29, "1 eV": 31, "1.25 eV": 21, "1.5 eV": 12, "2 eV": 12, "3 eV": 7.8, "5 eV": 7.0}, "plasmonic_quality_−ε1/ε2_at_633_nm": 0.01, "colour_CIELAB": {"L*": 70, "a*": 2, "b*": 4, "C*": 4}, "sunlight_absorbed_by_an_opaque_piece_percent": 50, "daylight_through_a_10_nm_film_percent": 40, "width_of_hyperbolic_range_eV": 0.0, "absorption_of_a_small_sphere_in_water_um2_per_um3": {"400 to 700 nm": 21, "700 to 1350 nm": 8.9}, "mean_interband_ε2_from_800_to_2500_nm": 26}, "structure": {"cell": {"a": 6.066, "b": 11.115, "c": 14.145}, "sites": [["Ba", "8i", 0, 0, 0.3558], ["Pd", "4a", 0, 0, 0], ["Pd", "8e", 0.25, 0.25, 0], ["Pd", "8f", 0.25, 0.25, 0.25], ["As", "16m", 0, 0.1596, 0.1246]], "relaxed_in": "r²SCAN", "starting_structure": "a calculated one from the Alexandria database"}, "ground_state": {"method": "r²SCAN", "program": "dft", "energy_above_hull_meV_per_atom": 64, "magnetic_order": "none"}, "notes_on_the_results": {"notes": ["The free electrons' plasma energy is 3.20 eV (3.1 along a, 3.4 along b and 3.1 along c). The mean ε₁ first rises through zero at 0.92 eV, but with an ε₂ of 31 that is too damped to count as a plasmon. The lowest zero that is sharp, or has little loss, is the plasmon at 11.23 eV.", "The mean ε₂ of the transitions between bands is already over 1 at 0.3 eV, the lowest energy that is looked at, so no onset is given. A clear window, in which it stays under 1 just above the plasmon, is looked for only where the plasmon lies under 5 eV.", "At 633 nm, by axis, ε is 2.7 + 10i along a, −0.82 + 9.8i along b and −2.1 + 18i along c. Depending on the polarisation, it reflects 38% along a, 44% along b and 54% along c, a contrast of 16 points.", "The absorption of a small sphere of it in water has no strong, clear peak between 0.5 and 5 eV, but rises to 52 μm² per μm³ by 5 eV. The sphere's plasmon needs ε₁ near −3.5 and a small ε₂.", "From 1.60 eV to 3.01 eV, ε₁ is negative for one polarisation and positive for another, and that is the widest of several such stretches. But to count as hyperbolic it has to be larger in size than ε₂ in both, and no such range is 0.05 eV wide. Within that stretch it comes nearest at 2.44 eV, where ε is 4.9 + 8.2i along a, 1.3 + 7.6i along b and −3.8 + 12i along c."]}, "run_times": {"this_property": ["r²SCAN single point with independent-particle optics (11 atoms, 256 k-points, 128-point k-mesh for the optics, 189 bands, k·p interpolation between the k-points): 2.4 min on 4 vCPUs (AMD EPYC)."]}}